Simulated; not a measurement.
{"formula": "Y3Fe5O12", "space_group": "Ia-3d", "property": "an insulator's band gap by Slater's half-occupation idea, a semilocal stand-in for GW", "method": {"name": "the DFT-1/2 method, starting from the crystal as relaxed in r²SCAN+U (U = 2.5 eV on Fe)", "program": "VASP 6.6.1; Quantum ESPRESSO 7.5 for the free atoms' tabulated potentials", "run_in": "PBEsol-1/2", "in_general": "Ferreira, Marques and Teles's method (2008) adds to PBEsol the change in an atom's potential on losing half an electron, cut off to give the widest gap. It is self-consistent, without spin–orbit coupling. Against Tran and Blaha's measured gaps (2017), ours average 0.3 eV too wide for 32 semiconductors (at worst 1.0), and too narrow for five wide-gap oxides (0.5), seven wide-gap halides (1.0), and copper(I) oxide and halides (0.9). Quantum ESPRESSO's atomic code gives that change in the potential, and VASP the levels. Our own scripts trim the change, add it to the PAW data, choose the shells and radii, and find the band edges.", "caveats": ["The method is poor for magnets. In our tests the gaps of Fe₂O₃, MnO and NiO lay 0.6, 1.6 and 3.3 eV under the measured ones, Cr₂O₃'s wasn't widened, and CoO's and EuO's stayed closed. Both spins have the same correction here, but Doumont, Tran and Blaha (2019) did little better on the first five with one that depends on the spin. It can also err the other way: ferromagnetic GdN got a least direct gap of 1.9 eV, for a measured optical gap of 0.9 (Trodahl et al., 2007).", "Its base functional and its rule for d shells were kept here partly because the alternatives overshot measured gaps further, and this crystal may have been among those compared."]}, "notes": ["The method is poor for magnets. In our tests the gaps of Fe₂O₃, MnO and NiO lay 0.6, 1.6 and 3.3 eV under the measured ones, Cr₂O₃'s wasn't widened, and CoO's and EuO's stayed closed. Both spins have the same correction here, but Doumont, Tran and Blaha (2019) did little better on the first five with one that depends on the spin. It can also err the other way: ferromagnetic GdN got a least direct gap of 1.9 eV, for a measured optical gap of 0.9 (Trodahl et al., 2007)."], "caution": "Some of these results are doubtful; see the notes after them.", "values": {"band_gap_in_PBEsol-1/2_in_eV": 1.81, "excess_of_the_least_direct_gap_over_the_band_gap_in_PBEsol-1/2_in_eV": 0.05}, "structure": {"cell": {"a": 12.394}, "sites": [["Y", "24c", 0.125, 0, 0.25], ["Fe", "16a", 0, 0, 0], ["Fe", "24d", 0.375, 0, 0.25], ["O", "96h", 0.0268, 0.0568, 0.6507]], "relaxed_in": "r²SCAN+U (U = 2.5 eV on Fe)", "starting_structure": "a measured one from the Crystallography Open Database"}, "notes_on_the_results": {"notes": ["Band gap in PBEsol-1/2, by VASP, on the structure and in the magnetic order that r²SCAN+U gave: 1.81 eV, from the top of the valence bands at Γ in the majority spin to the bottom of the conduction bands at Γ in the other. The least direct gap within one spin is 1.87 eV, at Γ.", "In plain PBEsol, the valence top's projection on the atoms' orbitals is 51% O p and 45% Fe d. Half an electron was taken from O 2p.", "The radii were scanned on a coarser k-mesh, where plain PBEsol gives a gap of 0.56 eV. With O 2p's potential cut off at 1.30, 1.52 and 1.77 Å, the gap is 1.75, 1.81 and 1.65 eV, against 0.56 without it, so 1.46 Å was taken, at the peak of a curve through those. With Fe 3d's potential cut off at 0.48, 0.56 and 0.66 Å, the gap is 1.78, 1.72 and 1.61 eV, against 1.81 without it, so it was left out.", "With the correction, the projection is 57% Fe d and 40% O p at the valence top, and 93% Fe d at the conduction bottom. Both edges have much Fe d in them. The correction lowers all of a shell's orbitals alike, so the method is unreliable for such a gap.", "Band gap in r²SCAN+U itself, by our DFT code in the ground state: 2.24 eV, from the top of the valence bands at Γ in the majority spin to the bottom of the conduction bands at Γ in the other.", "Moments within atomic spheres in PBEsol-1/2: Fe 3.67 to 3.92 μB (r²SCAN+U has 3.71 to 3.98)."], "on_the_method": {"caveats": ["With the correction, the projection is 57% Fe d and 40% O p at the valence top, and 93% Fe d at the conduction bottom. Both edges have much Fe d in them. The correction lowers all of a shell's orbitals alike, so the method is unreliable for such a gap."]}}, "run_times": {"this_calculation": ["VASP, PBEsol-1/2 ground state and band-edge search, with the coarser runs that choose the correction (80 atoms, 3×3×3 k-mesh, spin-polarised): 8.4 h on 60 vCPUs (Intel Xeon)."]}}